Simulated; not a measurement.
{"step": "Si3H8* → SiH3SiH2* + SiH3*", "covered_by": "F*, 20 in the cell, or 14.8 a nm²", "face": "Mo₃Si(110)", "about": "Part of a network of reactions for the thermal atomic layer deposition of Mo3Si on itself. The slab was cut from the crystal at rev-vdW-DF2's lattice (a = 4.891 Å), and is 6.7 Å thick, with its lowest 44% of atoms held and Si outermost. In rev-vdW-DF2 it had the lowest surface energy of 15 endings of 5 low-index faces that aren't polar, each in its smallest cell, at chemical potentials midway between those of the film's equilibria with its two neighbouring solids. In rev-vdW-DF2's tests of this slab with Cl, CO and an adatom, a finer k-mesh than the energies' moved an energy of adsorption by up to 0.008 eV (0.5%), a wider cell (where the site was the same) by 0.005 eV (0.3%), and more held layers by 0.05 eV (3.1%), where the percentages are of those energies' mean size.", "method": "Plane-wave PAW DFT in our DFT code. rev-vdW-DF2 made the structures and vibrations, from starts that learned potentials proposed, and r²SCAN+rVV10, optB88-vdW and RPBE are single points on those structures. optB88-vdW is close kin to rev-vdW-DF2, so their agreement shows little. RPBE has no dispersion, so it binds large fragments too weakly, to the slab and to each other. A star marks what is adsorbed. Energies are electronic, with no zero-point energy unless they say so. PET-MAD ran with D3 dispersion. The slab is Mo48Si24, with its lowest 32 atoms held, in a cell of 1.35 nm² by 25 Å, with a dipole correction. Its k-mesh is 2×2 shifted for structures and 3×3 shifted for energies, which are extrapolated from a Gaussian smearing of 0.2 eV. Each energy had a search for lower electronic states. rev-vdW-DF2's also tested for a magnet, and the other methods have spin only where it found one. In a bond or a structure the slab's atoms are marked (s) and the layer's (l), and z is from the slab's highest atom under the layer alone. Atoms count as bonded within 1.22 times the sum of their covalent radii plus 0.1 Å, and hollows of different stacking aren't told apart. Wavenumbers are with the slab held still, so by the reduced mass the stretch of a bond to one of its atoms is too low, by up to about half where that atom is much the lighter. The layer is held still too, so the stretch of a heavy atom's bond to one of its light atoms can be several times too low. The layer's copies are spectators, and whatever the equation names is added to them. Every structure has that same count, which stay whole on the slab but are arranged anew, and its energy is taken against the layer alone, as its own search arranged it, which needn't be the lowest way. What is added can squeeze the spectators into the rest of a small cell, which can cost more than on a wide face at this coverage. Only a metal atom that is added, bare or in a complex, may bond to spectators, and not if one of its ligands is their like. Any other bond to one counts as another species, and so as another step. Whether such a layer would form, or last at a process's temperature, isn't tested here. Each reactant and product is at its lowest found, in a cell of its own with the whole layer. But Si3H8* was sought by landing the free molecule, so a lower form may lie behind a barrier. A path may pass through such a form, and the values still count from the given one.", "the_layer_alone_in_rev-vdW-DF2": {"copies_by_their_bonds": {"F to 1 Mo and 1 Si": 13, "F to 1 Si": 7}, "it_rebuilds_the_face": "It moves atoms of the slab by up to about 1.2 Å."}, "search": "The learned potential PET-MAD began 36 scans and 80 guesses with the bonds half made, tried tops in 96 further arrangements of the spectators, and refined the lowest. DFT tried 2 of its lowest paths, and a lower one may exist. Moves between sites, of the spectators too, are taken to be faster than the step.", "known_errors": ["Against 15 barriers of small molecules on Ru, Rh, Ir and NiAl, derived from measurements (three are those of functionals that match molecular beams, one of them RPBE), the mean absolute error was 0.41 eV (46% of the mean size) in rev-vdW-DF2, 0.50 (55%) in r²SCAN+rVV10, 0.35 (39%) in optB88-vdW and 0.16 (18%) in RPBE. On average rev-vdW-DF2 put the 7 from the gas 0.56 eV (77%) too low, the 5 splittings on the surface 0.29 eV (31%) too low and the 3 recombinations 0.28 eV (22%) too high. In rev-vdW-DF2, 29 differences between them of over 0.2 eV (0.87 on average) were 58% off, and 86% had the right sign. So rev-vdW-DF2 missed our pass mark (0.2 eV and 25%, with differences under 50% off and 85% right in sign). RPBE met it. Trends between faces are barely tested. No measured case had a halogen, a precursor or a large ligand, or was on Mo or a silicide.", "That check is of clean faces. Among spectators only two values were checked, water's binding among O on Ru and CO's barrier to burning among O on Rh (with 0.44 of a layer, against the measured 0.5), and the mean absolute error was 0.18 eV (20% of the mean size) in rev-vdW-DF2, 0.33 (37%) in r²SCAN+rVV10, 0.18 (21%) in optB88-vdW and 0.27 (30%) in RPBE. These are too few for a pass.", "A lower arrangement may exist. A fragment that is no step's reactant has seldom had such a start.", "Of 161 random states and tops on covered faces, a search twice as long from another seed found one lower by over 0.1 eV for 29 (18%), by 1.12 eV at most, and only a higher one for 25. It found one for 1 of the 2 that had none.", "In 14 random cases with no spin in the narrower cells, VASP's r²SCAN+rVV10 gave the saddles' heights over their two ends within 0.008 eV of this program's on average (1.0% of their mean size), and 0.04 eV at worst."], "outcome": "The top is a saddle that was converged on DFT's forces, with a negative curvature along its mode. DFT relaxations from its two sides gave the structures before and after it. Those could stop at 0.05 eV/Å, so either may be a shelf and no true minimum. The Si–Si distance is already 3.22 Å in the minimum before this saddle, which is past what counts as a bond. ", "top_above_the_reactants_eV": {"covered": {"r²SCAN+rVV10": 2.99, "optB88-vdW": 3.21, "RPBE": 4.41}, "clean": {"rev-vdW-DF2": 0.46, "r²SCAN+rVV10": 0.47, "optB88-vdW": 0.43, "RPBE": 0.39}}, "top_above_the_free_molecule_eV": {"covered": {"r²SCAN+rVV10": 2.56, "RPBE": 4.69, "signs": "agree"}, "clean": {"rev-vdW-DF2": -1.7, "r²SCAN+rVV10": -1.78, "optB88-vdW": -1.52, "RPBE": -0.56}}, "top_above_the_products_eV": {"covered": {"r²SCAN+rVV10": 3.27, "optB88-vdW": 3.1, "RPBE": 3.19}, "clean": {"rev-vdW-DF2": 1.57, "r²SCAN+rVV10": 1.79, "optB88-vdW": 1.32, "RPBE": 1.4}}, "reaction_energy_eV": {"covered": {"rev-vdW-DF2": -0.01, "r²SCAN+rVV10": -0.28, "optB88-vdW": 0.12, "RPBE": 1.22, "range": "1.50 eV, 368% of their mean size (0.40 eV without RPBE)", "signs": "differ"}, "clean": {"rev-vdW-DF2": -1.11, "r²SCAN+rVV10": -1.31, "optB88-vdW": -0.89, "RPBE": -1.0}}, "rise_of_the_top_from_the_clean_face_eV": {"r²SCAN+rVV10": 4.35, "optB88-vdW": 4.16, "RPBE": 5.24, "signs": "agree"}, "rates": {"about": "By transition-state theory, at kT/h over the highest in free energy of the top and the two sides, with no tunnelling, diffusion or count of equivalent paths. Where two fragments meet, a constant is per site, and is to be multiplied by both coverages. The adsorbate's atoms vibrate harmonically on a rigid slab, with imaginary modes and those under 50 cm⁻¹ raised to that, which understates the entropy of what is loosely bound. They leave out the layer's own vibrations and the entropy of its arrangements.", "°C": [200, 300, 400], "forward": {"rev-vdW-DF2_zero_point_change_to_the_top_eV": 0.03, "rev-vdW-DF2_prefactor_over_the_top_at_300_°C_per_s": "3.8e+10", "log10_rate_constant_per_s": {"rev-vdW-DF2": [-22.0, -16.3, -12.4], "r²SCAN+rVV10": [-21.5, -15.9, -12.0], "optB88-vdW": [-23.9, -17.9, -13.7], "RPBE": [-36.6, -28.4, -22.6], "range": [15.1, 12.5, 10.6], "range_without_RPBE": [2.4, 2.0, 1.7]}}, "backward": {"rev-vdW-DF2_zero_point_change_to_the_top_eV": -0.01, "rev-vdW-DF2_prefactor_over_the_top_at_300_°C_per_s": "5.9e+12", "log10_rate_constant_per_s": {"rev-vdW-DF2": [-19.6, -13.9, -9.9], "r²SCAN+rVV10": [-22.0, -15.8, -11.5], "optB88-vdW": [-20.2, -14.3, -10.3], "RPBE": [-21.2, -15.2, -11.0], "range": [2.4, 1.9, 1.6], "range_without_RPBE": [2.4, 1.9, 1.6]}}, "from_the_gas": {"about": "Of an ideal gas that is trapped at every collision, and then either leaves or takes this step, on 15 sites a nm². It assumes a free way to where the path begins, which may be a ready hole in the layer, so the real chance may be orders of magnitude lower.", "collisions_per_site_and_s_at_10_Pa": [8400.0, 7600.0, 7000.0], "log10_chance_per_collision_if_the_way_in_is_free": {"rev-vdW-DF2": [-35.1, -29.9, -26.3], "r²SCAN+rVV10": [-34.2, -29.2, -25.7], "optB88-vdW": [-35.0, -29.9, -26.3], "RPBE": [-56.9, -47.9, -41.6], "range": [22.7, 18.7, 15.9], "range_without_RPBE": [0.9, 0.7, 0.6]}}}, "in_rev-vdW-DF2": {"apart": {"Si3H8*": "it lies clear of the slab", "SiH3SiH2*": "Si to 2 Mo and 1 Si; H to 1 Mo (×2)", "SiH3*": "Si to 2 Mo and 2 Si; H to 1 Mo"}, "along_the_path": {"before": {"eV_against_the_top_on_the_structures_mesh": -0.1, "parting_Si5–Si8_Å": 3.22, "bonded": "Si to 1 Mo and 1 Si; H to 1 Mo; Si to 1 Si"}, "top": {"eV_against_the_top_on_the_structures_mesh": 0.0, "parting_Si5–Si8_Å": 3.36, "bonded": "Si to 1 Mo and 1 Si; Si to 1 Si"}, "after": {"eV_against_the_top_on_the_structures_mesh": -0.04, "parting_Si5–Si8_Å": 3.49, "bonded": "Si to 1 Mo and 1 Si (×2)"}}, "at_the_top": {"bonds_to_the_slab_Å": {"Si5–Mo(s)": [2.61], "Si5–Si(s)": [2.89], "Si8–Si(s)": [2.48]}, "own_bonds_Å": {"Si1–H2": 1.49, "Si1–H3": 1.49, "Si1–H4": 1.49, "Si1–Si5": 2.37, "Si5–H6": 1.49, "Si5–H7": 1.51, "Si8–H9": 1.48, "Si8–H10": 1.49, "Si8–H11": 1.49}, "bader_charge_e": 0.29, "bader_charges_e": {"Si1": 2.05, "Si5": 1.14, "Si8": 2.01}, "work_function_eV": {"the_layer_alone": 6.29, "with_it": 5.76}, "wavenumbers_cm-1": "125i 89 91 118 135 153 174 204 235 284 349 413 429 470 501 518 627 764 805 840 888 902 912 917 956 2074 2147 2157 2169 2176 2198 2201 2244", "to_the_nearest_spectators_Å": ["H7–F(l) 2.19", "H9–F(l) 2.26", "H7–F(l) 2.37"]}}, "notes": ["Si3H8* is bound differently on the clean face (Si to 1 Mo; H to 1 Mo (×3); Si to 2 Mo and 2 Si), so the two faces' values are of unlike states.", "In RPBE the reactant lies above the free molecule at this structure, so barriers and rates from that state mean little there."], "doubts": ["Some of these results are doubtful; see the notes after them."], "notes_on_the_results": {"doubts": ["Si3H8*, with the layer, moves an atom of the slab by about 1.17 Å, so it doesn't simply lie on the face as that was cut.", "On PET-MAD 15 of 112 starts of Si3H8* broke up, so it may split where it reaches the slab, as most of those starts put it in a ready hole in the layer. Its state is only the lowest that stayed whole.", "On PET-MAD 9 of 48 starts of Si3H8* on the clean face broke up, so it may split as it lands. Its state is only the lowest that stayed whole.", "SiH3SiH2*, with the layer, moves an atom of the slab by about 1.29 Å, so it doesn't simply lie on the face as that was cut.", "SiH3*, with the layer, moves an atom of the slab by about 1.27 Å, so it doesn't simply lie on the face as that was cut.", "The top, with the layer, moves an atom of the slab by about 1.61 Å, so it doesn't simply lie on the face as that was cut.", "In rev-vdW-DF2 the minimum just after the top is shallow, and lies about 3.00 eV above the products' own states. The way on from there wasn't followed, so the barrier may be too low."]}, "run_times": ["a search for a fragment's layers with the learned potential PET-MAD (104 atoms): 5,550 s on 16 vCPUs (AMD EPYC).", "anneals by molecular dynamics, and relaxations with a learned potential, and not DFT (92 atoms): 136 s on one shared H100.", "relaxations with a learned potential, and not DFT (92 atoms): 2 s on one shared H100.", "rev-vdW-DF2 relaxation of a slab in our DFT code, 5 runs (92 atoms): 102 to 264 s each on 16 vCPUs (AMD EPYC, Intel Xeon).", "rev-vdW-DF2 single point on a slab in our DFT code, with a search for lower electronic states, 4 runs (92 to 103 atoms): 50 to 447 s each on 16 vCPUs (AMD EPYC, Intel Xeon).", "a search for a fragment's poses with the learned potential PET-MAD (83 atoms): 602 s on 16 vCPUs (AMD EPYC).", "a search for a step's saddles with the learned potential PET-MAD, 2 runs (83 to 103 atoms): 1,119 to 3,220 s each on 16 vCPUs (AMD EPYC).", "a search for a fragment's poses among spectators with the learned potential PET-MAD (103 atoms): 2,828 s on 16 vCPUs (Intel Xeon).", "rev-vdW-DF2 search for a saddle and its ends in our DFT code, with the learned potential PET-MAD choosing the steps, 2 runs (103 atoms): 495 to 603 s each on 16 vCPUs (AMD EPYC, Intel Xeon).", "r²SCAN+rVV10 single point on a slab in our DFT code, with a search for lower electronic states, 2 runs (92 to 103 atoms): 194 to 247 s each on 16 vCPUs (AMD EPYC, Intel Xeon).", "optB88-vdW single point on a slab in our DFT code, with a search for lower electronic states, 2 runs (92 to 103 atoms): 81 to 208 s each on 16 vCPUs (Intel Xeon).", "RPBE single point on a slab in our DFT code, with a search for lower electronic states, 2 runs (92 to 103 atoms): 86 to 141 s each on 16 vCPUs (Intel Xeon).", "rev-vdW-DF2 force constants of an adsorbate by finite differences in our DFT code, 2 runs (103 atoms): 1,356 to 1,595 s each on 16 vCPUs (Intel Xeon)."]}